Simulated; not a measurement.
{"formula": "Ga2Si2O7", "space_group": "C2/m", "property": "dielectric response", "method": {"name": "r²SCAN perturbation theory, at 0 K", "program": "dft", "known_error": "In our tests against measurements, in r²SCAN, electronic permittivities of main-group and closed-shell compounds were typically 4% too high (65 crystals), and static ones under 20 were 4% off (85, mostly measured at room temperature)."}, "notes": ["The indices and the reflectance, at normal incidence, hold well below the gap and above the vibrations, and the polarisability is by Clausius and Mossotti's relation. A single permittivity is a mean over directions, and the single index and the reflectance follow from the mean electronic permittivity. The principal indices are listed lowest first, and the birefringence is their spread.", "Tensors have x along a and y in the plane of a and b, and a Born tensor is that of the atom at its site's listed position, with a row for each direction of the field. An element's sites are numbered in the structure's order.", "The listed frequencies are harmonic, at Γ and transverse, with each degenerate set given once. Stability away from Γ wasn't calculated.", "The remaining notes are on the crystal's structure and ground state.", "The gap in r²SCAN is typically 20 to 30% too narrow, by our tests."], "values": {"static_permittivity": 12.4, "electronic_permittivity": 3.22, "ionic_permittivity": 9.17, "refractive_index": 1.79, "principal_refractive_indices": [1.764, 1.784, 1.833], "birefringence": 0.069, "reflectance_below_the_gap": 0.081, "electronic_polarisability_Å3_per_formula_unit": 11.6, "static_permittivity_tensor": [[16.7, 0, -5.5], [0, 8.57, 0], [-5.5, 0, 11.9]], "electronic_permittivity_tensor": [[3.36, 0, 0], [0, 3.18, 0], [0, 0, 3.11]], "born_charges_e": [{"site": "Ga", "mean": 3.29, "tensor": [[3.53, 0, -0.06], [0, 3.35, 0], [0.03, 0, 3.0]]}, {"site": "Si", "mean": 3.55, "tensor": [[3.69, 0, -0.04], [0, 3.33, 0], [-0.2, 0, 3.64]]}, {"site": "O1", "mean": -1.93, "tensor": [[-3.13, 0, 0.57], [0, -1.21, 0], [0.56, 0, -1.46]]}, {"site": "O2", "mean": -2.04, "tensor": [[-1.81, 0, -0.34], [0, -1.86, 0], [-0.35, 0, -2.44]]}, {"site": "O3", "mean": -1.92, "tensor": [[-1.92, 0.13, 0.08], [0.13, -2.11, 0.59], [0.12, 0.6, -1.74]]}], "infrared_active_frequencies_cm-1": [97, 97, 182, 260, 299, 357, 388, 466, 492, 511, 605, 843, 887, 899, 1234], "permittivity_that_each_adds": [0.4, 2.12, 2.41, 0.56, 1.3, 0.45, 0.27, 0.12, 0.03, 0.56, 0.14, 0.06, 0.36, 0.31, 0.1], "other_optical_frequencies_cm-1": [97, 189, 210, 246, 361, 376, 383, 456, 500, 510, 549, 715, 953, 974, 986], "highest_polar_longitudinal_frequency_cm-1": 1302}, "structure": {"cell": {"a": 6.279, "b": 8.074, "c": 4.669, "beta": 105.13}, "sites": [["Ga", "4g", 0, 0.3111, 0], ["Si", "4i", 0.2248, 0, 0.4043], ["O", "2c", 0, 0, 0.5], ["O", "4i", 0.4077, 0, 0.7284], ["O", "8j", 0.2305, 0.1667, 0.2092]], "relaxed_in": "r²SCAN", "starting_structure": "a calculated one from the Alexandria database"}, "ground_state": {"method": "r²SCAN", "program": "dft", "energy_above_hull_meV_per_atom": 60, "magnetic_order": "none"}, "notes_on_the_results": {"notes": ["Of the 9.17 that the ions add to the mean permittivity, 2.41 comes from the vibration at 182 cm⁻¹ (kinetic energy 70% O and 27% Ga), 2.12 from that at 97 cm⁻¹ (51% O, 29% Ga and 20% Si) and 1.30 from that at 299 cm⁻¹ (52% O, 30% Ga and 18% Si). The lowest vibration that adds 0.1 or more is at 97 cm⁻¹ (93% O), and adds 0.40. The polar vibrations' mean frequency, weighted by what each adds and taken over inverse squares, is 157 cm⁻¹.", "The lowest optical vibration's kinetic energy is 92% Ga, and the highest one's 85% O and 15% Si.", "The structure's symmetry forbids piezoelectricity.", "The remaining notes are on the crystal's structure and ground state.", "Another structure of this formula, one from Alexandria in space group P2_1/c, lies 28 meV per atom below the crystal."]}, "run_times": {"this_property": ["r²SCAN DFPT Γ-point phonons, permittivity and Born charges with their ground state (11 atoms, 80 k-points, further k-points of its own for the field's response): 20 s on 16 vCPUs (AMD EPYC)."]}}